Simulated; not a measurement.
{"formula": "Sc2MnAlC", "space_group": "P4/mmm", "property": "magnetic ordering temperature, exchange couplings and magnons", "method": {"name": "r²SCAN linear response, with a classical Monte Carlo", "program": "The DFT code and UppASD 6.0.2"}, "notes": ["The spins are turned slightly, with all the electrons free to relax, and the energy is mapped on E = −Σ J e·e over pairs of unit vectors, so a positive J favours parallel spins.", "The Curie–Weiss temperature is much rougher than an ordering temperature, and can have the wrong sign where couplings compete.", "A coupling's neighbours are the number of such pairs that an atom of its first site has, on average.", "The remaining notes are on the crystal's structure and ground state.", "r²SCAN can give a metal moments that are too large, or that the real one lacks, and can choose the wrong order."], "caution": "Some of these results are doubtful; see the notes after them.", "structure": {"cell": {"a": 4.506, "c": 3.955}, "sites": [["Sc", "2e", 0, 0.5, 0.5], ["Mn", "1a", 0, 0, 0], ["Al", "1c", 0.5, 0.5, 0], ["C", "1b", 0, 0, 0.5]], "relaxed_in": "r²SCAN", "starting_structure": "a calculated one from the Alexandria database"}, "values": {"neel_temperature_K": 1110, "mean_field_temperature_K": 1640, "curie_weiss_temperature_K": -528, "model_keeps_the_order": true, "magnon_bandwidth_meV": 335, "fastest_magnon_speed_km_per_s": 110, "mean_spins_with_what_they_induce_μB": {"Mn": 3.04}, "chief_couplings": [{"pair": "Mn–Mn", "distance_Å": 3.96, "neighbours": 2, "spins": "opposed", "J_meV": -98.5}, {"pair": "Mn–Mn", "distance_Å": 4.51, "neighbours": 4, "spins": "parallel", "J_meV": 35.3}, {"pair": "Mn–Mn", "distance_Å": 6.0, "neighbours": 8, "spins": "opposed", "J_meV": -11.2}, {"pair": "Mn–Mn", "distance_Å": 6.37, "neighbours": 4, "spins": "parallel", "J_meV": 8.5}, {"pair": "Mn–Mn", "distance_Å": 10.07, "neighbours": 8, "spins": "parallel", "J_meV": -4.7}]}, "ground_state": {"method": "r²SCAN", "program": "dft", "energy_above_hull_meV_per_atom": 4, "magnetic_order": "antiferromagnetic"}, "notes_on_the_results": {"notes": ["In this calculation it is a metal.", "All of one atom's couplings add up to: Mn +424 meV. In such a sum each counts as positive where it favours this order. The model fades them out between 12 and 24 Å, and each sum is of the faded ones, though the chief couplings are given whole. In the model, parallel spins lie 280 meV per spin above this order, with the structure held.", "In the model this order is stable against every small turn, so no spiral, canting or other order lies lower.", "The magnons are from linear spin-wave theory without anisotropy. The long waves' speed in the slowest direction couldn't be settled. The higher magnons would be broadened by the electrons' spin flips.", "The response is on a k-mesh of 576 points, with a smearing of 0.1 eV.", "A metal's distant couplings converge slowly. In our test on 142 metals of up to 16 atoms, by the force theorem, a k-mesh 1.5 times as fine, with the couplings faded out by 36 Å, changed the mean-field temperature by a median 1%. It changed those stiffnesses and magnon speeds that we would give as values by a median 3%, and one in ten by over 14%, and it reversed the order's stability against small turns in 9 of the metals."]}, "run_times": {"this_property": ["r²SCAN single point (10 atoms, 100 k-points, spin-polarised, light settings): 8 s on 4 vCPUs (AMD EPYC).", "r²SCAN single point with exchange couplings (10 atoms, 576 k-points, spin-polarised): 12 min on 4 vCPUs (Intel Xeon).", "UppASD, classical Heisenberg Monte Carlo temperature scan with the model's ground state and spin waves (2 spins and 724 couplings per cell, supercells of some thousands of spins): 6.3 min on 2 vCPUs (AMD EPYC).", "Together these used 60 vCPU-minutes."]}}